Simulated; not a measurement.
{"formula": "TaMoCo6", "space_group": "Pmm2", "property": "relaxed structure and formation energy", "method": {"name": "r²SCAN", "program": "dft", "known_error": "On magnetic metals in our tests, it missed measured formation enthalpies by 0.08 eV per atom and volumes by 2% on average. Its competing phases and elements may have used any of our builds. Put on one zero, their energies agreed within 0.13 meV per atom in nine of ten, but about one magnetic run in fifty ended in another state."}, "notes": ["A learned potential took the relaxation's first steps, and DFT finished it. No distortion of lower symmetry was looked for, except any that an order of spins or orbitals brings, so the crystal may be unstable against one.", "The values with spin–orbit coupling rest on a further run, with no atom moved and the spins started along c. All the others leave it out.", "The hull is built from a list of measured and predicted phases of these elements, in the same method. Most of those were relaxed by a learned potential and then loosely by DFT, which in a few left the potential's cell as it was.", "In our tests the cohesive energies of 22 transition metals missed by 0.4 eV per atom on average, and a compound carries its elements' errors in proportion.", "The states at the Fermi level are averaged over about 0.1 eV.", "A label such as Co1 counts that element's sites, in the structure's order.", "The formation energy is relative to bcc Ta, bcc Mo and ferromagnetic fcc Co (lower in r²SCAN than its usual form).", "r²SCAN puts the magnetic metals Cr, Fe and Co too low in energy beside many of their compounds, so one that has been made can seem unstable, most of all where that element is among its competing phases. In our tests, the formation energies of CoSb, Co₂P, Zr₂Co, HfCo₂, FeGe, FeSi and Cr₃Si lay about 0.1 to 0.2 eV per atom above measured ones, but those of Pt's alloys with Cr or Fe (CrPt₃, FePt, FePt₃ and Fe₃Pt) lay about as far below.", "r²SCAN can give a metal moments that are too large, or that the real one lacks, and can choose the wrong order."], "structure": {"cell": {"a": 4.169, "b": 5.056, "c": 4.591}, "sites": [["Ta", "1a", 0, 0, 0], ["Mo", "1d", 0.5, 0.5, 0.2578], ["Co", "1b", 0, 0.5, 0.9489], ["Co", "1c", 0.5, 0, 0.3212], ["Co", "2g", 0, 0.2639, 0.4797], ["Co", "2h", 0.5, 0.2446, 0.7803]], "relaxed_in": "r²SCAN", "before_relaxation": {"source": "a calculated one from the Open Quantum Materials Database", "space_group": "Pmm2", "cell": {"a": 4.099, "b": 5.12, "c": 4.481}, "sites": [["Ta", "1a", 0, 0, 0], ["Mo", "1d", 0.5, 0.5, 0.3168], ["Co", "1b", 0, 0.5, 0.9776], ["Co", "1c", 0.5, 0, 0.3539], ["Co", "2g", 0, 0.2517, 0.4955], ["Co", "2h", 0.5, 0.2585, 0.8176]]}}, "values": {"formation_energy_eV_per_atom": 0.026, "energy_above_hull_meV_per_atom": 86, "cohesive_energy_eV_per_atom": 5.22, "band_gap_eV": 0.0, "states_at_fermi_level_per_eV_per_atom": 0.54, "unenhanced_sommerfeld_coefficient_mJ_per_K2_per_mol_of_atoms": 1.27, "density_g_per_cm3": 10.82, "volume_Å3_per_atom": 12.1, "magnetic_order": "antiferromagnetic", "kind_of_order_is_decided_in_this_method": true, "net_moment_μB_per_formula_unit": 0.0, "formation_energy_with_spin_orbit_eV_per_atom": 0.024, "band_gap_with_spin_orbit_eV": 0.0, "states_at_fermi_level_with_spin_orbit_per_eV_per_atom": 0.54, "dimensions_of_bonding": 3, "is_polar": true, "nearest_neighbours_Å": {"Co–Co": 2.39, "Mo–Co": 2.52, "Ta–Co": 2.54}, "neighbours": {"Ta": "12 Co at 2.54 to 2.74 Å [anticuboctahedron]", "Mo": "12 Co at 2.52 to 2.72 Å [anticuboctahedron]", "Co1": "8 Co (2 at 2.46, 4 at 2.57 and 2 at 2.71 Å), 2 Mo at 2.52 Å and 2 Ta at 2.54 Å [anticuboctahedron]", "Co2": "8 Co (2 at 2.44, 4 at 2.58 and 2 at 2.77 Å), 2 Mo at 2.54 Å and 2 Ta at 2.55 Å [anticuboctahedron]", "Co3": "8 Co at 2.39 to 2.71 Å, 2 Ta at 2.58 and 2.74 Å and 2 Mo at 2.61 Å [anticuboctahedron]", "Co4": "8 Co at 2.44 to 2.77 Å, 2 Mo at 2.54 and 2.72 Å and 2 Ta at 2.63 Å [anticuboctahedron]"}, "shortest_distances_of_other_pairs_Å": {"Ta–Mo": 3.48}, "lowest_mixture_of_other_formulas": [{"formula": "Co", "share_of_atoms": 0.688}, {"formula": "TaMo2", "space_group": "I4/mmm", "share_of_atoms": 0.188, "formation_energy_eV_per_atom": -0.182, "structure_is_from": "OQMD"}, {"formula": "TaCo", "space_group": "Pm-3m", "share_of_atoms": 0.125, "formation_energy_eV_per_atom": -0.207, "structure_is_from": "the Materials Project"}], "energy_above_that_mixture_meV_per_atom": 86}, "notes_on_the_results": {"notes": ["Another structure of this formula, one from the Materials Project in space group P-6m2, lies 13 meV per atom below the crystal. That structure has a formation energy of 0.013 eV per atom and 11.8 Å³ per atom, and is listed with 8 atoms in its primitive cell. On its own mesh of k-points, that structure's gap is zero in r²SCAN."]}, "run_times": {"relaxation_and_ground_state": ["The learned potential PET-OMat, first guess at the structure, which DFT may not use (8 atoms): 9 s on 4 vCPUs (AMD EPYC).", "r²SCAN single point (8 atoms, 96 k-points, spin-polarised): 78 s on 4 vCPUs (Intel Xeon).", "r²SCAN single point, 2 runs (16 atoms, 6×6×6 k-mesh, spin-polarised, light settings): 9.9 to 14 min each on 16 vCPUs (Intel Xeon).", "r²SCAN relaxation, 5 runs (spin-polarised): from 41 s (8 atoms, 896 k-points, 4 steps) to 61 s (8 atoms, 420 k-points, 8 steps) on 16 vCPUs (Intel Xeon), summing to 4.3 min.", "r²SCAN single point, 15 runs (8 atoms, light settings): from 15 s (336 k-points) to 77 s (336 k-points, spin-polarised) on 4 vCPUs (Intel Xeon), summing to 9.8 min.", "r²SCAN single point, 23 runs (spin-polarised): from 11 s (16 atoms, 168 k-points, light settings) to 96 s (16 atoms, 6×6×6 k-mesh, light settings) on 16 vCPUs, summing to 13 min.", "r²SCAN single point with band energies (16 atoms, 448 k-points, bands at 210 k-points, spin-polarised): 92 s on 16 vCPUs (Intel Xeon).", "r²SCAN single point with density of states (16 atoms, 108 k-points, 864-point k-mesh for the density of states, spin-polarised): 46 s on 16 vCPUs (Intel Xeon).", "r²SCAN+SOC single point with density of states (16 atoms, 108 k-points, 864-point k-mesh for the density of states): 76 s on 16 vCPUs (AMD EPYC).", "Together these used 13 vCPU-hours."]}}